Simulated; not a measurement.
{"formula": "CaB2C6", "space_group": "Fmm2", "property": "spin–orbit splittings at the band edges", "method": {"name": "r²SCAN with spin–orbit coupling", "program": "dft", "known_error": "In our tests on 11 semiconductors with no atom heavier than tellurium, r²SCAN's split-off energies were typically 5% under the measured ones (in Carrier and Wei, arXiv:cond-mat/0403409), while its gaps are usually too narrow, and its spin splittings have had only one test against measurement (Sakano et al., arXiv:1205.3005)."}, "notes": ["The bands, and so the gap, were made self-consistent with spin–orbit coupling, with no atom moved.", "Coordinates of k are in the reciprocal axes of the conventional cell."], "values": {"r²SCAN_gap_without_the_coupling_eV": 0.74, "r²SCAN_gap_with_the_coupling_eV": 0.74, "valence_top_at": "near k = (0.33, 0, 1)", "conduction_bottom_at": "near k = (0.33, 0, 1)", "valence_spin_splitting_meV": 3, "conduction_spin_splitting_meV": 1}, "structure": {"cell": {"a": 5.145, "b": 8.849, "c": 9.01}, "sites": [["Ca", "4a", 0, 0, 0], ["B", "8c", 0, 0.2422, 0.336], ["C", "8b", 0.25, 0.25, 0.0841], ["C", "8b", 0.25, 0.25, 0.4234], ["C", "8c", 0, 0.2483, 0.1648]], "relaxed_in": "r²SCAN", "starting_structure": "a calculated one from the Materials Project"}, "ground_state": {"method": "r²SCAN", "program": "dft", "energy_above_hull_meV_per_atom": 42, "magnetic_order": "none"}, "notes_on_the_results": {"notes": ["Without the coupling, neither edge is a threefold level that lies clear of the other bands, so no split-off energy is given.", "Spins at the valence edge: the band's two branches lie 2.9 meV apart. The edge is a valley away from the k-points at which time reversal makes them meet, so it has no linear coefficient.", "Spins at the conduction edge: the band's two branches lie within 1 meV of each other. The edge is a valley away from the k-points at which time reversal makes them meet, so it has no linear coefficient.", "The remaining notes are on the crystal's structure and ground state.", "At its size, the gap in r²SCAN is typically 20 to 40% too narrow, by our tests, and can be under half the real one."]}, "run_times": {"this_property": ["r²SCAN+SOC single point with band energies (9 atoms, 135 k-points, with a search for the band edges over many further k-points): 15 s on 16 vCPUs (AMD EPYC)."]}}